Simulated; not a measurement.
{"formula": "K3RhCl6", "space_group": "P2_1/c", "property": "spin–orbit splittings at the band edges", "method": {"name": "r²SCAN with spin–orbit coupling", "program": "dft", "known_error": "In our tests on 11 semiconductors with no atom heavier than tellurium, r²SCAN's split-off energies were typically 5% under the measured ones (in Carrier and Wei, arXiv:cond-mat/0403409), while its gaps are usually too narrow, and its spin splittings have had only one test against measurement (Sakano et al., arXiv:1205.3005)."}, "notes": ["The bands, and so the gap, were made self-consistent with spin–orbit coupling, with no atom moved.", "The crystal has an inversion, which with time reversal keeps every level twofold, so no band's spins are split.", "Coordinates of k are in the reciprocal axes of the conventional cell.", "The remaining notes are on the crystal's structure and ground state.", "In our tests on compounds of Rh, Ir, Pd, Pt or Au with oxygen or a halogen, the gap in r²SCAN+rVV10 was typically 30 to 50% narrower than HSE06's, which may itself be too wide."], "structure": {"cell": {"a": 12.427, "b": 7.39, "c": 11.743, "beta": 108.12}, "sites": [["K", "4e", 0.0984, 0.0431, 0.3588], ["K", "4e", 0.3168, 0.5696, 0.2648], ["K", "4e", 0.3181, 0.0678, 0.1146], ["Rh", "2a", 0, 0, 0], ["Rh", "2d", 0.5, 0, 0.5], ["Cl", "4e", 0.0928, 0.2391, 0.603], ["Cl", "4e", 0.1188, 0.0024, 0.8786], ["Cl", "4e", 0.1239, 0.6899, 0.641], ["Cl", "4e", 0.3511, 0.6943, 0.0055], ["Cl", "4e", 0.3586, 0.2065, 0.3965], ["Cl", "4e", 0.4999, 0.131, 0.6827]], "relaxed_in": "r²SCAN+rVV10", "starting_structure": "a calculated one from the Materials Project"}, "values": {"r²SCAN_gap_without_the_coupling_eV": 2.06, "r²SCAN_gap_with_the_coupling_eV": 1.99, "valence_top_at": "zone-boundary point k = (0.5, 0.5, −0.5)", "conduction_bottom_at": "zone-boundary point k = (0.5, 0.5, −0.5)", "valence_spin_splitting_meV": 0, "valence_spin_splitting_coefficient_α_eV_Å": 0, "conduction_spin_splitting_meV": 0, "conduction_spin_splitting_coefficient_α_eV_Å": 0}, "ground_state": {"method": "r²SCAN+rVV10", "program": "dft", "energy_above_hull_meV_per_atom": 0, "magnetic_order": "none"}, "notes_on_the_results": {"notes": ["Without the coupling, neither edge is a threefold level that lies clear of the other bands, so no split-off energy is given."]}, "run_times": {"this_property": ["r²SCAN single point, 2 runs (40 atoms): 11 s (12 k-points) and 22 s (36 k-points) on 16 vCPUs (AMD EPYC).", "r²SCAN single point with band energies, 2 runs (40 atoms, 12 k-points): 18 s (bands at 10 k-points) and 43 s (bands at 57 k-points) on 16 vCPUs (AMD EPYC).", "r²SCAN+SOC single point with band energies (40 atoms, 12 k-points, with a search for the band edges over many further k-points): 49 s on 16 vCPUs (AMD EPYC).", "Together these used 38 vCPU-minutes."]}}